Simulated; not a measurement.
{"formula": "CaTe", "space_group": "Pm-3m", "property": "electronic permittivity and Born charges", "method": {"name": "HSE06 perturbation theory, with the ions held, on the structure from r²SCAN+rVV10", "program": "dft", "known_error": "In our tests of HSE06 on 19 crystals without moments, the electronic permittivity was typically 2% from the measured one, and at worst 35% too low."}, "notes": ["The indices and the reflectance, at normal incidence, hold well below the gap and above the vibrations, and the polarisability is by Clausius and Mossotti's relation.", "The structure's stability wasn't tested in HSE06.", "The remaining notes are on the crystal's structure and ground state.", "A real form can lie above another if it is made at high pressure or temperature. DFT can also misrank two forms, as r²SCAN puts rutile above anatase, and hcp Co above bcc.", "The ground state's two gaps alone don't show whether spin–orbit coupling has inverted the bands."], "caution": "Some of these results are doubtful; see the notes after them.", "structure": {"cell": {"a": 3.897}, "sites": [["Ca", "1a", 0, 0, 0], ["Te", "1b", 0.5, 0.5, 0.5]], "relaxed_in": "r²SCAN+rVV10", "starting_structure": "a calculated one from the Materials Project"}, "values": {"electronic_permittivity": 7.55, "refractive_index": 2.75, "principal_refractive_indices": [2.748, 2.748, 2.748], "birefringence": 0.0, "reflectance_below_the_gap": 0.218, "electronic_polarisability_Å3_per_formula_unit": 9.69, "electronic_permittivity_tensor": [[7.55, 0, 0], [0, 7.55, 0], [0, 0, 7.55]], "born_charges_e": [{"site": "Ca", "mean": 2.83}, {"site": "Te", "mean": -2.83}]}, "ground_state": {"method": "r²SCAN+rVV10", "program": "dft", "energy_above_hull_meV_per_atom": 348, "magnetic_order": "none"}, "notes_on_the_results": {"notes": ["Where the gap without exact exchange is narrow or closed, as it is here, HSE06's electronic permittivity can be far off.", "Spin–orbit coupling may invert the bands, and these values, which leave it out, could then be far off.", "The remaining notes are on the crystal's structure and ground state.", "The crystal lies 348 meV per atom above another structure of this formula, a measured one (COD 9008608) in space group Fm-3m.", "In r²SCAN+rVV10, a gap as narrow as this crystal's is often half the real one, or less."]}, "run_times": {"this_property": ["HSE06 single point (2 atoms, 128 k-points): 8 s on 16 vCPUs (Intel Xeon).", "HSE06 DFPT permittivity and Born charges with their ground state (2 atoms, 128 k-points, 896-point k-mesh for the field's response in a reduced basis, 3×3×3 k-mesh for the exact exchange in that response): 1.9 min on 16 vCPUs (Intel Xeon).", "Together these used 33 vCPU-minutes."]}}